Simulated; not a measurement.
{"material": "amorphous SiO₂/largely crystalline HfO₂ with an oxide layer of 75% Sn and 25% Tm", "family": "dipole layers between amorphous silica and largely crystalline hafnia", "design": {"dopant": "Sn", "codopant": "Tm", "share": 25}, "added_cations_1e14_per_cm2": {"Sn": 5.44, "Tm": 1.81}, "method": "Learned potentials made this structure. NEP89 quenched the two films, and PET-MAD relaxed them, and then, with every mass set to 25 u, melted the middle of the stack at 5000 K, held it at 3200 K for 4.5 ps, cooled it to 1400 K in 9 ps and then to 100 K, and relaxed it. r²SCAN in our DFT code at 500 eV (PAW, Γ point, dipole correction) then relaxed it for up to 12 steps, towards 0.12 eV/Å. Atoms tagged 0 stayed where the potentials put them, and those tagged 2 moved as one body. The undoped stacks' and crystalline oxides' values were calculated beforehand in our DFT code, with the same PAW files. A threshold shift is the vacuum step of a blank, which is the same stack with a layer of HfO₂, less this stack's. The learned potential is poor for open 4f shells, so it melted Lu in place of Tm, and only the DFT relaxation tells the two apart. There Tm is trivalent, with its 4f electrons held in the core, so their levels are left out of the gap.", "check_against_measurements": "This method missed its check: for six elements, differences between mean shifts were 0.32 V off, where 0.25 was allowed and predicting no change gives 0.44. That supports a large change's direction, and not its size. The other quantities are unchecked. No measured shift was compared for Sn. No measured shift was compared for Tm.", "limits": "There is no silicon channel, gate metal or fixed charge, and the layer was put at the interface by hand. The potentials have no explicit long-range electrostatics. PET-MAD's energies favour large dipoles more than r²SCAN's do, so it probably exaggerates differences between layers. The slab's free faces can set its gap. The melt's height is fixed by an assumed volume for each oxide, which the added thickness mostly repeats.", "note": "This is one small glass. Its step scatters from glass to glass by 0.6 to 1.2 V, depending on the layer, so only the mean of many is a prediction. A state's shares are as our DFT code divides it among the atoms, and another division would give other shares.", "caution": "Some of these results are doubtful; see the notes after them.", "zero_of_the_shifts": "The blank only adds HfO₂ to HfO₂, which should shift nothing, yet its vacuum step lies 0.26 ± 0.05 V from that of the stack with no layer, for an unknown cause. So the zero of these shifts is unsure by about that much, and those from the blank were mostly more negative than the measured ones. This layer's mean shift is negative from the blank and positive from the stack with no layer, so the calculation doesn't show which way it moves a threshold.", "threshold_shift_of_all_cells_V": {"mean": -0.07, "standard_error": 0.075, "cells": 117, "mean_from_the_stack_with_no_layer": 0.19}, "r2SCAN": {"vacuum_step_hafnia_less_silica_eV": -1.434, "slab_gap_eV": 2.176, "highest_filled_state_shares": {"Si": 0.0, "O": 0.95, "Hf": 0.05, "Sn": 0.0, "Tm": 0.0}, "lowest_empty_state_shares": {"Si": 0.01, "O": 0.58, "Hf": 0.04, "Sn": 0.37, "Tm": 0.01}, "threshold_shift_V": 0.167, "largest_force_left_eV_per_angstrom": 1.601, "dopants": {"Sn": {"effective_coordination_number": 4.78, "oxygen_bond_angstrom": 2.029, "share_of_its_oxygens_on_Si": 0.33, "share_of_its_oxygens_on_Hf": 0.43}, "Tm": {"effective_coordination_number": 5.88, "oxygen_bond_angstrom": 2.249, "share_of_its_oxygens_on_Si": 0.25, "share_of_its_oxygens_on_Hf": 0.67}}, "Si_O_Si_bridges": 44, "oxygens_on_one_Si": 10, "O_O_bonds": 0}, "structure_from_the_learned_potentials": {"cell_angstrom": [10.5, 10.5, 29.0], "elements": "Si O Si O O O O O O Si O O Si O O O Si O O O Si O O O Si O O O O O Si O Si Si Si Si Si Si O O O O O Si Si O O O Si O O Si O Si Si O O Si O Si O O O O Si O O O O O Si O O O O Hf O O O O Hf O O Hf O Hf Hf O O O O O Hf O Hf O Hf O Hf Hf Hf O Hf O Hf O Hf O Hf O O Hf O O Hf O Hf O O O O O O Hf Hf Hf Hf O O O O Hf O O O O O O O O O Hf O O Sn Tm O Tm O O O O Sn O Sn O Sn O O Sn O O Sn O O O O", "tags": "11010110011110111000000011111010111100011100100100101001100110111001000112222112122212121111211211121212221122211211221112111221122222221111221211111111111111111111111", "positions_angstrom": [[8.151, 4.254, 13.378], [8.212, 0.297, 12.194], [9.562, 9.841, 6.371], [10.389, 6.828, 11.246], [8.583, 8.67, 5.763], [10.338, 1.504, 11.244], [3.376, 2.942, 10.935], [3.155, 3.699, 7.926], [9.185, 4.072, 5.666], [2.315, 5.629, 16.424], [1.909, 0.186, 9.872], [0.074, 9.406, 11.083], [8.217, 7.858, 9.335], [2.905, 9.26, 7.659], [4.014, 9.18, 10.292], [5.808, 3.08, 10.013], [2.693, 9.338, 9.328], [1.441, 1.63, 7.362], [7.373, 2.01, 5.846], [2.531, 6.176, 7.376], [7.741, 3.559, 6.297], [5.068, 5.57, 7.656], [2.299, 7.861, 5.436], [6.284, 1.317, 8.117], [0.924, 0.296, 11.224], [1.339, 3.412, 9.656], [9.794, 7.901, 8.985], [9.434, 4.807, 12.108], [6.15, 9.157, 11.949], [8.574, 0.166, 7.388], [7.718, 9.371, 11.677], [7.752, 3.458, 7.953], [4.716, 9.831, 11.629], [6.983, 2.487, 9.064], [4.868, 2.477, 11.231], [8.749, 1.698, 11.55], [7.122, 0.737, 6.861], [2.515, 6.272, 5.759], [0.587, 4.054, 7.382], [1.769, 0.301, 12.59], [4.955, 0.865, 11.215], [3.312, 5.357, 9.791], [2.121, 0.061, 5.458], [1.067, 1.28, 5.793], [8.836, 6.35, 11.702], [4.037, 5.784, 5.282], [10.129, 0.573, 5.459], [1.806, 8.023, 9.701], [3.575, 5.255, 8.21], [0.416, 9.106, 6.883], [8.19, 2.774, 12.623], [7.108, 8.424, 6.462], [7.677, 5.889, 12.956], [5.492, 5.781, 6.096], [1.964, 9.177, 6.333], [7.898, 9.244, 10.096], [4.09, 9.572, 13.145], [1.657, 3.068, 8.098], [7.347, 8.009, 8.022], [2.435, 4.206, 10.614], [7.962, 6.556, 10.296], [6.373, 9.893, 6.303], [1.999, 4.848, 15.039], [6.217, 7.61, 14.436], [0.302, 8.024, 10.26], [0.985, 2.749, 5.084], [1.237, 5.369, 5.21], [8.108, 1.944, 10.076], [6.233, 7.219, 5.83], [6.572, 4.59, 5.77], [0.334, 4.105, 5.781], [8.472, 8.088, 12.369], [8.042, 6.479, 16.086], [2.428, 8.172, 22.096], [0.665, 3.239, 23.911], [4.177, 7.058, 22.382], [5.923, 5.652, 21.897], [9.291, 6.31, 18.235], [4.298, 4.322, 19.508], [7.681, 0.432, 23.848], [5.862, 0.326, 19.744], [4.173, 3.243, 23.909], [0.672, 0.43, 23.853], [4.171, 1.808, 22.384], [2.443, 1.709, 18.067], [0.677, 7.056, 22.389], [9.344, 5.249, 19.907], [7.669, 3.242, 23.907], [7.698, 6.782, 20.185], [0.945, 4.495, 19.932], [9.37, 8.768, 17.543], [2.445, 4.56, 17.758], [9.42, 4.391, 23.484], [0.381, 3.255, 16.571], [5.94, 5.499, 19.848], [2.416, 0.395, 21.899], [7.556, 7.804, 18.16], [1.256, 9.561, 18.733], [1.444, 2.302, 15.109], [2.419, 4.39, 23.484], [2.398, 0.386, 19.654], [5.921, 2.923, 22.089], [0.626, 5.041, 13.404], [4.17, 5.682, 23.85], [0.667, 1.805, 22.382], [4.183, 8.491, 23.911], [9.267, 4.802, 16.594], [0.535, 6.931, 20.19], [5.922, 4.392, 23.478], [7.677, 8.491, 23.908], [5.928, 8.175, 22.087], [0.54, 7.762, 18.362], [3.648, 9.303, 15.789], [9.42, 5.651, 21.903], [2.687, 5.642, 19.735], [8.821, 1.235, 17.424], [9.43, 9.644, 23.48], [9.431, 8.173, 22.095], [0.876, 1.71, 20.144], [7.54, 4.022, 17.019], [3.747, 6.479, 16.33], [0.682, 8.488, 23.916], [5.924, 1.664, 18.16], [0.954, 3.03, 18.568], [7.757, 2.518, 18.472], [7.672, 1.807, 22.378], [5.93, 9.64, 23.479], [9.53, 3.68, 18.565], [10.194, 6.788, 14.048], [5.924, 0.399, 21.897], [7.668, 5.684, 23.856], [7.677, 7.058, 22.383], [4.174, 0.432, 23.852], [2.418, 2.919, 22.099], [9.426, 0.398, 21.892], [2.413, 5.647, 21.901], [0.76, 3.038, 13.524], [0.625, 0.412, 15.417], [4.296, 6.758, 20.354], [4.142, 1.458, 20.277], [0.671, 5.68, 23.861], [2.428, 9.641, 23.484], [7.498, 4.211, 19.85], [9.419, 2.926, 22.09], [4.068, 8.284, 17.506], [5.988, 5.64, 15.87], [6.966, 9.252, 19.301], [4.204, 2.886, 17.884], [8.284, 9.392, 14.989], [6.093, 0.782, 14.885], [1.891, 4.974, 11.891], [4.911, 3.814, 16.162], [8.326, 7.48, 14.349], [5.986, 8.636, 16.896], [5.277, 2.579, 14.589], [2.605, 7.283, 18.523], [5.499, 9.413, 14.902], [4.117, 9.735, 18.945], [9.278, 4.376, 14.614], [9.435, 10.327, 16.264], [7.49, 1.538, 20.231], [3.369, 2.007, 15.101], [2.07, 9.291, 14.014], [6.05, 6.356, 18.047], [0.938, 6.463, 16.776], [6.782, 4.072, 14.378], [5.227, 3.002, 12.681]]}, "structure_after_r2SCAN": {"cell_angstrom": [10.5, 10.5, 29.0], "elements": "Si O Si O O O O O O Si O O Si O O O Si O O O Si O O O Si O O O O O Si O Si Si Si Si Si Si O O O O O Si Si O O O Si O O Si O Si Si O O Si O Si O O O O Si O O O O O Si O O O O Hf O O O O Hf O O Hf O Hf Hf O O O O O Hf O Hf O Hf O Hf Hf Hf O Hf O Hf O Hf O Hf O O Hf O O Hf O Hf O O O O O O Hf Hf Hf Hf O O O O Hf O O O O O O O O O Hf O O Sn Tm O Tm O O O O Sn O Sn O Sn O O Sn O O Sn O O O O", "tags": "11010110011110111000000011111010111100011100100100101001100110111001000112222112122212121111211211121212221122211211221112111221122222221111221211111111111111111111111", "positions_angstrom": [[8.264, 4.181, 13.265], [8.271, 0.223, 12.148], [9.562, 9.841, 6.371], [10.483, 6.72, 11.189], [8.583, 8.67, 5.763], [10.402, 1.403, 11.226], [3.426, 2.823, 10.804], [3.155, 3.699, 7.926], [9.185, 4.072, 5.666], [2.531, 5.488, 16.289], [1.952, 0.132, 9.866], [0.085, 9.298, 10.999], [8.294, 7.802, 9.264], [2.905, 9.26, 7.659], [4.092, 9.209, 10.249], [5.908, 3.119, 10.018], [2.75, 9.308, 9.303], [1.441, 1.63, 7.362], [7.373, 2.01, 5.846], [2.531, 6.176, 7.376], [7.741, 3.559, 6.297], [5.068, 5.57, 7.656], [2.299, 7.861, 5.436], [6.284, 1.317, 8.117], [0.94, 0.165, 11.174], [1.345, 3.41, 9.664], [9.874, 7.762, 8.918], [9.52, 4.716, 11.986], [6.242, 9.072, 11.858], [8.574, 0.166, 7.388], [7.819, 9.299, 11.598], [7.752, 3.458, 7.953], [4.852, 9.834, 11.545], [7.026, 2.468, 9.039], [4.938, 2.476, 11.161], [8.81, 1.613, 11.476], [7.122, 0.737, 6.861], [2.515, 6.272, 5.759], [0.587, 4.054, 7.382], [1.776, 0.08, 12.549], [5.154, 0.871, 11.207], [3.365, 5.33, 9.799], [2.121, 0.061, 5.458], [1.067, 1.28, 5.793], [8.906, 6.28, 11.606], [4.037, 5.784, 5.282], [10.129, 0.573, 5.459], [1.906, 7.971, 9.695], [3.575, 5.255, 8.21], [0.416, 9.106, 6.883], [8.258, 2.694, 12.549], [7.108, 8.424, 6.462], [7.793, 5.815, 12.872], [5.492, 5.781, 6.096], [1.964, 9.177, 6.333], [8.035, 9.201, 10.03], [4.272, 9.665, 13.108], [1.657, 3.068, 8.098], [7.347, 8.009, 8.022], [2.516, 4.136, 10.565], [8.017, 6.508, 10.232], [6.373, 9.893, 6.303], [2.213, 4.631, 14.907], [6.421, 7.534, 14.308], [0.382, 7.921, 10.188], [0.985, 2.749, 5.084], [1.237, 5.369, 5.21], [8.163, 1.88, 10.02], [6.233, 7.219, 5.83], [6.572, 4.59, 5.77], [0.334, 4.105, 5.781], [8.568, 8.018, 12.293], [8.162, 6.42, 15.98], [2.655, 8.078, 21.896], [0.892, 3.145, 23.711], [4.404, 6.965, 22.183], [6.149, 5.558, 21.697], [9.513, 6.224, 18.062], [4.513, 4.243, 19.381], [7.908, 0.338, 23.648], [6.109, 0.204, 19.569], [4.4, 3.149, 23.71], [0.898, 0.336, 23.654], [4.397, 1.714, 22.185], [2.63, 1.598, 17.85], [0.904, 6.962, 22.19], [9.546, 5.147, 19.742], [7.896, 3.148, 23.707], [7.905, 6.688, 19.952], [1.148, 4.361, 19.754], [9.612, 8.662, 17.347], [2.672, 4.408, 17.588], [9.646, 4.298, 23.284], [0.485, 3.233, 16.432], [6.142, 5.428, 19.683], [2.642, 0.302, 21.7], [7.8, 7.678, 17.995], [1.502, 9.442, 18.508], [1.686, 2.588, 14.993], [2.646, 4.297, 23.285], [2.616, 0.26, 19.464], [6.148, 2.829, 21.89], [0.67, 5.032, 13.246], [4.396, 5.589, 23.651], [0.894, 1.711, 22.182], [4.41, 8.397, 23.711], [9.413, 4.744, 16.479], [0.776, 6.813, 19.984], [6.149, 4.299, 23.279], [7.903, 8.398, 23.709], [6.154, 8.082, 21.888], [0.778, 7.648, 18.162], [3.803, 9.221, 15.643], [9.647, 5.558, 21.704], [2.882, 5.534, 19.582], [9.142, 1.183, 17.178], [9.657, 9.55, 23.28], [9.657, 8.079, 21.896], [1.087, 1.57, 19.946], [7.653, 3.98, 16.897], [3.956, 6.327, 16.119], [0.908, 8.394, 23.717], [6.19, 1.516, 17.953], [1.118, 2.899, 18.423], [7.984, 2.396, 18.298], [7.899, 1.714, 22.178], [6.156, 9.547, 23.28], [9.703, 3.586, 18.412], [10.36, 6.752, 13.953], [6.151, 0.305, 21.697], [7.895, 5.59, 23.657], [7.904, 6.965, 22.184], [4.4, 0.338, 23.653], [2.645, 2.826, 21.899], [9.652, 0.304, 21.693], [2.64, 5.553, 21.701], [0.76, 2.976, 13.437], [1.121, 0.356, 15.327], [4.494, 6.682, 20.146], [4.364, 1.398, 19.992], [0.898, 5.586, 23.662], [2.655, 9.547, 23.285], [7.674, 4.11, 19.655], [9.646, 2.832, 21.891], [4.355, 8.095, 17.411], [6.111, 5.473, 15.748], [7.238, 9.179, 19.062], [4.424, 2.709, 17.902], [8.542, 9.371, 14.913], [6.309, 0.686, 14.743], [2.053, 4.877, 11.894], [4.943, 3.558, 15.974], [8.514, 7.44, 14.27], [6.172, 8.638, 16.707], [5.502, 2.44, 14.424], [2.817, 7.121, 18.296], [5.786, 9.314, 14.786], [4.349, 9.587, 18.788], [9.38, 4.355, 14.496], [9.845, 10.236, 16.121], [7.738, 1.418, 20.02], [3.491, 1.558, 14.653], [2.742, 10.219, 14.275], [6.126, 6.379, 17.876], [1.134, 6.293, 16.578], [6.908, 3.968, 14.27], [5.147, 3.079, 12.625]]}, "notes_on_the_results": {"known_limit": "Where our DFT code holds a lanthanide's 4f shell in the core, it uses pslibrary's PAW files with an added f projector. That projector was set by agreement with VASP, so a repeat in VASP isn't wholly independent. "}, "run_times": ["melt and quench of 2 cells with the learned potential PET-MAD, 64 runs (167 atoms): 2,134 to 5,450 s each on 4 vCPUs (AMD EPYC, Intel Xeon).", "r²SCAN relaxation in our DFT code, 127 runs (167 atoms): 148 to 1,973 s each on 16 vCPUs (AMD EPYC, Intel Xeon).", "HSE06 single point in our DFT code, 4 runs (167 atoms): 492 to 807 s each on 16 vCPUs (AMD EPYC)."]}